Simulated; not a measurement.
{"material": "amorphous Dy₀.₇Ga₀.₃O₀.₉₁N₀.₃₉ on GaN", "family": "amorphous insulators on GaN and silicon carbide", "design": {"channel": "GaN", "host": "Dy", "guest": "Ga", "share": 0.3, "nitrogen": 0.3}, "what": "one cell of amorphous Dy₀.₇Ga₀.₃O₀.₉₁N₀.₃₉", "formula": "Dy32Ga14N18O42", "method": "Quenched from the melt with the learned potential PET-MAD, which also gave the vibrations, and relaxed with its cell in r²SCAN (our DFT code). The gap with vibrations is from one snapshot, so its difference from the gap at rest is noisy. A gap is at Γ. It passes over one filled level for every 20 anions, and up to as many empty ones that are spread over fewer than ten atoms. The optical permittivity is from r²SCAN in VASP.", "check_against_measurements": {"summary": "Barriers for holes were compared with 18 photoemission values from three groups, mostly of simple oxides on GaN. A change of insulator within one group's values was 0.63 eV off, against 1.03 eV for predicting no change, but among the metal oxides alone it was hardly better than predicting no change. Barriers for electrons failed the same check (1.6 eV off, no better than no change), and oxynitrides, the interface's own dipole and the other properties are unchecked.", "properties": {"barrier for holes": {"bar": "missed, with an error in a change of 0.63 eV, where 0.5 was allowed and predicting no change gives 1.03", "least_change_taken_as_resolved": "0.65 eV"}}, "failed": {"barrier for electrons": "an error in a change of 1.63 eV, against a bar of 0.50 and 1.60 for predicting no change"}}, "known_limit": "Against 12 measured cases on GaN and SiC, ten of this method's conduction edges were within about 0.8 eV, as often high as low. MgO's was about 3 eV too low, and that of an oxide of Al and Ti 1.5 eV too high. So a change in the barrier for electrons between insulators was no better than predicting none. Where our DFT code holds a lanthanide's 4f shell in the core, it uses pslibrary's PAW files with an added f projector. That projector was set by agreement with VASP, so a repeat in VASP isn't wholly independent.", "caveats": ["The learned potential treated Dy as Y. DFT has Dy with its 4f shell in the core, so the edges leave out any 4f levels.", "By our own rule, a cell is partly crystallised if its cations' strongest Bragg peak is over half a perfect crystal's. Glassy ones have 0.15 to 0.4 of it, and some lie between.", "The hybrid's gaps of these glasses can miss those of real films by about 2 eV either way. Silica's is 9.9 eV against a measured 8.9 (Afanas'ev and Stesmans, 2000), and MgO's barriers on GaN are 2.3 eV for holes and 0.1 for electrons, against a measured 1.2 and 2.8 (Supardan and colleagues, 2019)."], "quench_ps": 14.1, "partly_crystallised": false, "density_g_cm3": 7.565, "optical_permittivity_zz": 4.367, "gap_ev": {"r2scan": 2.353, "hse06": 3.18, "dielectric_dependent_pbe0": 3.737, "dielectric_dependent_pbe0_with_vibrations": 3.705}, "cations": {"Dy": {"anions_around": 6.031, "median_bond_angstrom": 2.317}, "Ga": {"anions_around": 3.786, "median_bond_angstrom": 1.912}}, "largest_force_left_ev_angstrom": 0.056, "structure_from_learned_potential": {"lattice_angstrom": [[11.707, 0.0, 0.0], [0.0, 11.707, 0.0], [0.0, 0.0, 11.707]], "sites_fractional": [["O", 0.566, 0.8224, 0.3437], ["Ga", 0.871, 0.7559, 0.6159], ["O", 0.1608, 0.4866, 0.6425], ["Ga", 0.3964, 0.7076, 0.8804], ["O", 0.6538, 0.0073, 0.8213], ["O", 0.3983, 0.9978, 0.0019], ["Dy", 0.6486, 0.6211, 0.5945], ["Dy", 0.4228, 0.514, 0.1269], ["Dy", 0.6887, 0.6719, 0.1313], ["Dy", 0.1879, 0.3379, 0.1334], ["Dy", 0.3329, 0.523, 0.5961], ["Dy", 0.428, 0.6881, 0.3646], ["Dy", 0.4635, 0.165, 0.0887], ["N", 0.2404, 0.5348, 0.1427], ["O", 0.8409, 0.2317, 0.2436], ["O", 0.342, 0.8463, 0.452], ["Dy", 0.9718, 0.0469, 0.4811], ["N", 0.7146, 0.5052, 0.2328], ["O", 0.8285, 0.1559, 0.7467], ["Dy", 0.2078, 0.9259, 0.0395], ["O", 0.0305, 0.687, 0.3521], ["O", 0.3353, 0.6541, 0.7366], ["Ga", 0.1846, 0.6407, 0.0361], ["Dy", 0.9716, 0.308, 0.3616], ["O", 0.8775, 0.2234, 0.5144], ["O", 0.8533, 0.9784, 0.2769], ["N", 0.2147, 0.2964, 0.9305], ["Ga", 0.9276, 0.736, 0.9737], ["O", 0.6467, 0.205, 0.0854], ["Ga", 0.343, 0.2531, 0.8403], ["Ga", 0.5831, 0.3751, 0.6039], ["Dy", 0.854, 0.5902, 0.3626], ["O", 0.4879, 0.2049, 0.9001], ["Dy", 0.9713, 0.1034, 0.1703], ["O", 0.024, 0.9403, 0.087], ["O", 0.3605, 0.4004, 0.7721], ["N", 0.9364, 0.417, 0.7138], ["O", 0.4761, 0.6609, 0.5469], ["Dy", 0.1247, 0.4149, 0.8077], ["Ga", 0.1631, 0.1522, 0.9666], ["Ga", 0.1848, 0.0307, 0.7258], ["N", 0.5898, 0.2718, 0.3286], ["Ga", 0.9604, 0.5515, 0.094], ["Dy", 0.1462, 0.7768, 0.4825], ["O", 0.2001, 0.3611, 0.3257], ["Ga", 0.8879, 0.2731, 0.6617], ["O", 0.9862, 0.4773, 0.451], ["Dy", 0.7002, 0.106, 0.2395], ["N", 0.0195, 0.689, 0.6229], ["N", 0.3225, 0.1255, 0.7412], ["Dy", 0.4148, 0.17, 0.5881], ["N", 0.6651, 0.0425, 0.4329], ["O", 0.0824, 0.9146, 0.3815], ["Dy", 0.7163, 0.1857, 0.9082], ["N", 0.7815, 0.7002, 0.4924], ["O", 0.0038, 0.8074, 0.8562], ["O", 0.8109, 0.7416, 0.2505], ["N", 0.0515, 0.1459, 0.3411], ["N", 0.1755, 0.1323, 0.1251], ["N", 0.2756, 0.758, 0.9677], ["Dy", 0.7941, 0.5041, 0.8291], ["N", 0.8334, 0.5977, 0.9972], ["N", 0.0375, 0.6937, 0.0924], ["O", 0.3824, 0.3216, 0.1565], ["O", 0.6611, 0.4622, 0.4903], ["O", 0.7601, 0.6984, 0.7379], ["Dy", 0.3843, 0.321, 0.3498], ["Dy", 0.9442, 0.9849, 0.9085], ["Dy", 0.7881, 0.3624, 0.1236], ["Dy", 0.9806, 0.8259, 0.2328], ["N", 0.6091, 0.219, 0.6111], ["O", 0.4849, 0.6783, 0.1828], ["Dy", 0.2096, 0.0496, 0.3105], ["Ga", 0.4869, 0.4771, 0.8196], ["O", 0.4703, 0.5709, 0.9402], ["Dy", 0.4618, 0.864, 0.1288], ["O", 0.4936, 0.9883, 0.6133], ["Dy", 0.3973, 0.8185, 0.6302], ["O", 0.8207, 0.8547, 0.977], ["O", 0.4619, 0.4933, 0.3232], ["O", 0.3574, 0.1322, 0.4111], ["Dy", 0.678, 0.8218, 0.8658], ["Ga", 0.6167, 0.4328, 0.3352], ["O", 0.7644, 0.3609, 0.9344], ["Dy", 0.6994, 0.0451, 0.6368], ["O", 0.4875, 0.8192, 0.8053], ["N", 0.6121, 0.4749, 0.7292], ["Ga", 0.6465, 0.2001, 0.4557], ["O", 0.0867, 0.0707, 0.6147], ["O", 0.1203, 0.5678, 0.8974], ["O", 0.8676, 0.1257, 0.0061], ["O", 0.2918, 0.9055, 0.2087], ["Dy", 0.1417, 0.5397, 0.3133], ["O", 0.5942, 0.7921, 0.0206], ["O", 0.8372, 0.9154, 0.5805], ["O", 0.2571, 0.619, 0.4423], ["Dy", 0.4809, 0.9778, 0.3958], ["Dy", 0.4612, 0.0166, 0.8301], ["Dy", 0.7438, 0.8613, 0.3925], ["N", 0.1307, 0.0266, 0.8793], ["N", 0.9861, 0.4237, 0.1816], ["O", 0.4246, 0.3625, 0.5406], ["Ga", 0.0092, 0.5252, 0.6009], ["O", 0.5238, 0.0282, 0.2109], ["O", 0.2221, 0.8703, 0.6773], ["Dy", 0.1438, 0.7223, 0.7794]]}, "structure_after_r2scan": {"lattice_angstrom": [[11.313, 0.158, -0.294], [0.158, 11.718, 0.093], [-0.294, 0.093, 11.767]], "sites_fractional": [["O", 0.5608, 0.843, 0.3358], ["Ga", 0.8638, 0.7469, 0.6222], ["O", 0.1659, 0.4563, 0.6188], ["Ga", 0.43, 0.7278, 0.9232], ["O", 0.6589, 0.9963, 0.8304], ["O", 0.4018, 0.9937, 0.0057], ["Dy", 0.6361, 0.6258, 0.59], ["Dy", 0.441, 0.5096, 0.1372], ["Dy", 0.6884, 0.6649, 0.1188], ["Dy", 0.1938, 0.3372, 0.1264], ["Dy", 0.324, 0.5311, 0.5647], ["Dy", 0.4101, 0.7174, 0.3491], ["Dy", 0.4576, 0.1679, 0.084], ["N", 0.2513, 0.5304, 0.1275], ["O", 0.8561, 0.2371, 0.2481], ["O", 0.3374, 0.8795, 0.4439], ["Dy", 0.9653, 0.0426, 0.4774], ["N", 0.7039, 0.5003, 0.2241], ["O", 0.8441, 0.1319, 0.7679], ["Dy", 0.2126, 0.9199, 0.0434], ["O", 0.0114, 0.6743, 0.3479], ["O", 0.2619, 0.6842, 0.6499], ["Ga", 0.1903, 0.638, 0.0207], ["Dy", 0.0017, 0.3069, 0.3594], ["O", 0.865, 0.2169, 0.5166], ["O", 0.8581, 0.9817, 0.2797], ["N", 0.2229, 0.291, 0.9346], ["Ga", 0.9248, 0.7366, 0.9736], ["O", 0.6448, 0.2167, 0.0902], ["Ga", 0.3461, 0.2514, 0.8384], ["Ga", 0.5908, 0.3751, 0.6061], ["Dy", 0.838, 0.5865, 0.3678], ["O", 0.4969, 0.1934, 0.897], ["Dy", 0.9803, 0.1003, 0.1762], ["O", 0.0281, 0.9373, 0.0922], ["O", 0.361, 0.4047, 0.7814], ["N", 0.9487, 0.3917, 0.7201], ["O", 0.4629, 0.6802, 0.5333], ["Dy", 0.1446, 0.4206, 0.7992], ["Ga", 0.1637, 0.1498, 0.9729], ["Ga", 0.1676, 0.0509, 0.731], ["N", 0.6045, 0.2707, 0.3531], ["Ga", 0.9628, 0.5432, 0.0757], ["Dy", 0.1224, 0.7455, 0.4909], ["O", 0.1962, 0.3695, 0.3221], ["Ga", 0.9276, 0.2343, 0.6731], ["O", 0.9649, 0.4636, 0.4526], ["Dy", 0.7029, 0.1251, 0.2537], ["N", 0.0085, 0.6647, 0.63], ["N", 0.3169, 0.1288, 0.7399], ["Dy", 0.4218, 0.1775, 0.596], ["N", 0.6886, 0.0463, 0.4458], ["O", 0.0748, 0.897, 0.3883], ["Dy", 0.7091, 0.1899, 0.9068], ["N", 0.7697, 0.7028, 0.4909], ["O", 0.9696, 0.8146, 0.846], ["O", 0.7951, 0.7427, 0.2474], ["N", 0.0683, 0.1316, 0.3563], ["N", 0.1864, 0.1272, 0.1312], ["N", 0.272, 0.7577, 0.9473], ["Dy", 0.8035, 0.4947, 0.8175], ["N", 0.8298, 0.5971, 0.9838], ["N", 0.0425, 0.6861, 0.0921], ["O", 0.3918, 0.3217, 0.164], ["O", 0.6679, 0.4677, 0.4943], ["O", 0.7536, 0.6928, 0.7354], ["Dy", 0.3889, 0.317, 0.3532], ["Dy", 0.9304, 0.9938, 0.9101], ["Dy", 0.7901, 0.3597, 0.1186], ["Dy", 0.9685, 0.8221, 0.228], ["N", 0.6238, 0.219, 0.627], ["O", 0.4943, 0.6837, 0.1821], ["Dy", 0.2212, 0.0173, 0.3306], ["Ga", 0.4946, 0.4784, 0.8254], ["O", 0.4836, 0.569, 0.948], ["Dy", 0.4853, 0.8778, 0.1477], ["O", 0.5019, 0.9948, 0.6175], ["Dy", 0.3752, 0.8307, 0.6219], ["O", 0.8083, 0.8463, 0.004], ["O", 0.4588, 0.4954, 0.329], ["O", 0.3579, 0.1367, 0.4208], ["Dy", 0.6844, 0.8128, 0.8622], ["Ga", 0.6195, 0.4306, 0.3409], ["O", 0.7562, 0.3628, 0.9296], ["Dy", 0.7078, 0.0372, 0.6486], ["O", 0.481, 0.8113, 0.7938], ["N", 0.6107, 0.4812, 0.7264], ["Ga", 0.6957, 0.2097, 0.4798], ["O", 0.0502, 0.125, 0.6371], ["O", 0.1169, 0.575, 0.8838], ["O", 0.8633, 0.1297, 0.0179], ["O", 0.3088, 0.8739, 0.2097], ["Dy", 0.1365, 0.5476, 0.2785], ["O", 0.568, 0.7846, 0.0016], ["O", 0.8499, 0.9065, 0.5893], ["O", 0.2491, 0.626, 0.4118], ["Dy", 0.4979, 0.9994, 0.4118], ["Dy", 0.4601, 0.0084, 0.8322], ["Dy", 0.7465, 0.8642, 0.3918], ["N", 0.1226, 0.0285, 0.8839], ["N", 0.996, 0.4152, 0.164], ["O", 0.4285, 0.3644, 0.5417], ["Ga", 0.0039, 0.5012, 0.6013], ["O", 0.5219, 0.0489, 0.2212], ["O", 0.1967, 0.9023, 0.6741], ["Dy", 0.1341, 0.742, 0.7767]]}, "run_times": ["r²SCAN and HSE06 on the channel's crystal in our DFT code (4 atoms): 11 s on 16 vCPUs (Intel Xeon).", "melt, quench and vibrations of the glass with PET-MAD, 6 runs (106 atoms): 939 to 1,050 s each on 4 vCPUs (Intel Xeon).", "r²SCAN relaxation of the glass in our DFT code, 6 runs (106 atoms): 121 to 593 s each on 16 vCPUs (AMD EPYC, Intel Xeon).", "levels of the glass in our DFT code, once with HSE06 and twice with dielectric-dependent PBE0, 6 runs (106 atoms): 275 to 539 s each on 16 vCPUs (AMD EPYC).", "melt and quench of the insulator on the channel with PET-MAD, 10 runs (291 atoms): 633 to 2,112 s each on 16 vCPUs (AMD EPYC, Intel Xeon).", "r²SCAN relaxation of the stack in our DFT code, 10 runs (381 atoms): 438 to 1,362 s each on 16 vCPUs (AMD EPYC, Intel Xeon)."]}